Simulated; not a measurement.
{"property": "core-level binding energies and their shifts (XPS)", "surface": "Si(100)-(2×1), with one F on each dimer atom", "species": "XeF2 (xenon difluoride), after a reaction on the surface. It is split into Xe (with no bond to the surface) and 2 × F (bonded to the surface's Si). Within the adsorbate 2 Xe–F bonds opened. Within the slab 1 Si–Si bond opened.", "structure_from": "r²SCAN+rVV10 in our DFT code relaxed it, after a search with a learned potential. That search was for the whole adsorbate and met this product on the way, so other products may lie lower, and the barrier to it wasn't calculated. In that functional it lies at -7.22 eV from the clean slab and the free adsorbate.", "series": ["Core levels of the products of the adsorption of fluorinating gases on Si(100)-(2×1), with one F on each dimer atom, changing the gas", "Core levels of the products of the adsorption of XeF2 on Si(100), changing how the surface is ended"], "slab": "The slab was cut from the bulk crystal, with 7 atomic layers and an H-capped back. The lowest 2 layers and their H are held. Here its cell has 56 Si, 16 H, 10 F and Xe in all, on 1.18 nm², which makes 0.85 of the added species per nm².", "definition": "A binding energy is the energy that takes one electron out of that atom's core shell, with the other electrons relaxed and the nuclei held, as in the main line of an X-ray photoelectron spectrum (XPS). It counts from the clean face's vacuum level, with the substrate's own lines held where they are on the clean face, as spectra are aligned in practice. A measured spectrum counts from the sample's Fermi level, and so lies several eV lower, so it's the distances between the lines here, the substrate's included, that compare with one. A shift is this line less the other, so that a positive one is a higher binding energy. Its initial-state part is the change in the depth of the shell's Kohn–Sham level without a hole, and its final-state part is the rest, which is negative where the hole is better screened. Satellites, multiplets and vibrations are left out.", "method": "Plane-wave PAW DFT in VASP 6.6.1, in r²SCAN, HSE06 and PBEsol, all on that one structure, with a cutoff of 450 eV, real-space projectors, Gaussian smearing of 0.05 eV, a shifted 2×2 mesh, and the Coulomb kernel cut off across the vacuum. The PAW files are Si_GW, H, F and Xe_GW. Each energy is the difference of two self-consistent total energies, with and without the hole (ΔSCF). The hole is spherical and has no spin, and the rest of the core is frozen. The runs have no spin. The electron leaves the slab. Our own classical correction turns the thin slab, with a hole in every cell, into a thick solid with one hole. It treats the hole as a charge in a layered dielectric (after Komsa and Pasquarello, Phys. Rev. Lett. 110, 095505, 2013), whose permittivity is the slab's own answer to a field in r²SCAN. With a hole the bands' fillings are held, with few or no empty bands, so VASP's warnings of too few bands and of their order are expected. The energy is minimised until a step gains under 3 meV, or for at most 16 steps (twice, if those still gain over 30), in PBEsol from the ground state's orbitals, and then in each other functional from the last one's. That aims at the state which grows out of the ground state, though where the hole pulls an empty level down, electrons can drift into it. HSE06 took one point of that mesh, plus r²SCAN's change from there to the whole mesh. Charges are Bader's, from critic2, and count the hole's own. They're only a rough guide to a shift, since a hole makes its atom's basin swell, and the border between two atoms of one element moves easily. So a species' gain of Bader electrons overstates what the hole draws from the slab, most of all where its atom is bonded to the surface. A bond here is a distance within about 0.4 Å of the sum of two covalent radii.", "scale": "The calculation gives only differences, so each functional is made to match one measured line of each element, which no shift depends on: F 1s at 694.31 eV in HF gas (as given by Beach, 1985); Xe 3d5/2 at 676.7 eV in Xe gas (as given by Schippers et al., 2014); Si 2p3/2 at 107.1 eV in SiH4 gas (our estimate from the 107.3 eV that Ozaki et al., 2016 give for Si 2p, which we take for the doublet's centre).", "known_errors": "Our lab check was on bare and ended faces of Si, Ge, diamond and SiC, small organic molecules on Si and Ge, and bare III–V faces. r²SCAN missed 31 measured shifts between two lines of one element in one sample by 0.12 eV on average, or 25% of their mean size (HSE06 by 0.12 eV and PBEsol by 0.14 eV), and by 0.6 at most, and had the right sign in 24 of the 25 of 0.2 eV or more. It missed 6 distances between lines of unlike elements by 0.17 eV on average, or 0.06% (HSE06 by 0.16 eV and PBEsol by 0.24 eV), and by 0.3 at most. In a change of those from one species or surface to another it missed by 0.23 eV, or 25% of the changes' mean size. That met our own marks. It had no case like this one, with such a species on this sort of substrate, so these values' errors may be larger. On the molecules by which we chose the PAW files, r²SCAN's shifts differed on average from those of all-electron PySCF, whose whole core relaxes, by 0.03 eV for F (3%; 8 molecules; 0.01 eV in the final-state part alone), 0.04 eV for Xe (1%; 2 molecules; 0.05 eV in the final-state part alone) and 0.18 eV for Si (7%; 6 molecules; 0.11 eV in the final-state part alone). In tests on a few insulators and semiconductors, a line moved by 0.03 eV on average and 0.16 at most with the holes twice as far apart, at the same coverage (21 holes, in PBEsol); by 0.03 eV on average and 0.10 at most with a thicker slab (9 holes, in PBEsol); by 0.01 eV on average and 0.08 at most with a finer k-mesh (15 holes, in PBEsol); by 0.03 eV on average and 0.13 at most with a cutoff of 600 eV and exact projectors (9 holes, in r²SCAN). No shift of a surface species from a free molecule was checked against measurements, and such a one also has the error of the face's vacuum level. The lines are for this coverage, and include the field of the species in the other cells. In three PBEsol tests outside metals, a quarter of the coverage moved a line by 0.14 to 0.37 eV, or 14 to 27% of the species' change to the vacuum level. A line also depends on its structure: bonds 0.02 Å shorter moved one molecule's Hf 4f by 0.22 eV.", "substrate": {"about": "Its own lines are of a hole on one atom near the clean slab's middle, which is only 6 Å under its outermost atoms, moved by their initial-state shifts to the mean of that element's atoms there.", "binding_energy_eV": {"Si 2p3/2": {"r²SCAN": 105.54, "HSE06": 105.72, "PBEsol": 105.63}}, "standard_deviation_of_those_atoms'_levels_in_r²SCAN_eV": {"Si": 0.11}, "electronic_permittivity_in_the_slab's_middle_in_r²SCAN": 11.1, "change_of_the_vacuum_level_from_the_clean_face's_in_r²SCAN_eV": -0.03}, "lines": [{"line": "F 1s", "atom": "F1", "which_is": "F, bonded to Si of the surface", "atoms_like_it_with_itself": 2, "bond_lengths_ang": {"surface Si": [1.58]}, "height_over_the_clean_face's_outermost_heavy_atom_ang": -0.1, "binding_energy_eV": {"r²SCAN": 692.1, "HSE06": 692.07, "PBEsol": 691.99}, "shifts": [{"from": "free XeF2's F bonded to Xe", "eV": {"r²SCAN": 0.76, "HSE06": 0.85, "PBEsol": 0.52}, "initial-state_part_in_r²SCAN_eV": 1.69, "final-state_part_in_r²SCAN_eV": -0.93}], "in_r²SCAN": {"bader_charge_without_and_with_the_hole_e": [-0.83, -0.03], "species'_gain_of_bader_electrons_with_the_hole": 0.18, "range_of_the_like_atoms'_initial-state_shifts_from_this_one_eV": [0.0, 0.23], "correction_for_the_hole's_images_already_included_eV": 2.58}}, {"line": "Xe 3d5/2", "atom": "Xe2", "which_is": "Xe (which has no bond to the surface)", "atoms_like_it_with_itself": 1, "height_over_the_clean_face's_outermost_heavy_atom_ang": 2.1, "binding_energy_eV": {"r²SCAN": 675.58, "HSE06": 675.57, "PBEsol": 675.53}, "shifts": [{"from": "free XeF2's Xe bonded to 2 F", "eV": {"r²SCAN": -4.04, "HSE06": -4.26, "PBEsol": -3.95}, "initial-state_part_in_r²SCAN_eV": -3.04, "final-state_part_in_r²SCAN_eV": -1.0}], "in_r²SCAN": {"bader_charge_without_and_with_the_hole_e": [0.03, 0.99], "species'_gain_of_bader_electrons_with_the_hole": 0.06, "correction_for_the_hole's_images_already_included_eV": 3.29}}, {"line": "Si 2p3/2", "atom": "Si3", "which_is": "surface Si bonded to F and 2 Si, and to F of the species", "atoms_like_it_with_itself": 2, "bond_lengths_ang": {"F": [1.6], "Si": [2.35, 2.35], "species F": [1.58]}, "height_over_the_clean_face's_outermost_heavy_atom_ang": -1.4, "binding_energy_eV": {"r²SCAN": 107.76, "HSE06": 107.92, "PBEsol": 107.62}, "shifts": [{"from": "the substrate's own line", "eV": {"r²SCAN": 2.22, "HSE06": 2.2, "PBEsol": 1.98}, "initial-state_part_in_r²SCAN_eV": 1.27, "final-state_part_in_r²SCAN_eV": 0.95}], "in_r²SCAN": {"bader_charge_without_and_with_the_hole_e": [1.48, 0.92], "correction_for_the_hole's_images_already_included_eV": 2.38}}], "agreement_of_the_functionals": {"shifts_whose_sign_they_agree_on": 3, "shifts_whose_sign_they_disagree_on": 0, "their_mean_span": "0.30 eV, or 13% of the shifts' mean size"}, "clean_face's_top_atoms'_binding_energies_in_r²SCAN_eV": ["F bonded to Si, 0.0 Å deep: 691.65", "Si bonded to F and 3 Si, 1.5 Å deep: 106.64", "Si bonded to 4 Si, 2.7 Å deep: 105.44"], "structure": {"about": "In Å, with z along the outward normal. The atoms with lines are numbered, and the rest of the species and the slab's nearest atoms follow.", "cell_ang": [[10.872, 0.0, 0.0], [0.0, 10.872, 0.0], [0.0, 0.0, 23.0]], "atoms": ["F1 0.00 0.00 0.00", "Xe2 4.86 -2.27 2.16", "Si3 -0.60 0.59 -1.34", "F 3.46 -3.51 -0.91", "Si 2.38 -2.40 -1.34", "F -1.68 1.67 -0.86", "Si 0.95 1.81 -2.61", "Si -1.81 -0.96 -2.61", "F 1.81 -1.84 0.02", "F 5.18 -5.22 0.14", "Si 5.48 -5.49 -1.41", "Si 0.82 -3.60 -2.62", "Si 3.60 -0.84 -2.60", "Si 3.67 -6.38 -2.61", "Si 6.38 -3.67 -2.59", "F 4.87 0.62 0.12", "Si 2.24 -5.00 -3.90", "Si 4.99 -2.25 -3.89", "F 7.82 -2.37 0.12"]}, "run_times": ["the ground state of a slab in VASP, in PBEsol and then r²SCAN, with its answer to a field (83 atoms): 611 s on 16 vCPUs (AMD EPYC).", "the ground state of a slab in VASP, in PBEsol and then r²SCAN and then HSE06 (83 atoms): 498 s on 16 vCPUs (AMD EPYC).", "a core hole of a slab in VASP, in PBEsol and then r²SCAN, 3 runs (83 atoms): 215 to 222 s each on 16 vCPUs (AMD EPYC).", "a core hole of a slab in VASP, in PBEsol and then r²SCAN and then HSE06, 3 runs (83 atoms): 331 to 401 s each on 16 vCPUs (AMD EPYC, Intel Xeon)."]}